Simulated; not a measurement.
{"formula": "Ba2HgS5", "space_group": "Pnma", "property": "relaxed structure and ground state", "method": {"name": "AM05", "program": "VASP 6.6.1", "in_general": "The crystal is relaxed with density functional theory in VASP, a plane-wave PAW code, using AM05, a GGA functional, with spin. DFT starts from a learned potential's guess (PET-MAD or PET-OMat) where that lies near the starting structure, and from the starting structure too where the guess goes far. A few collinear magnetic orders are tried wherever a moment survives, and the relaxation keeps the starting symmetry unless such an order lowers it. All this is at 0 K, for perfectly ordered crystals, without zero-point energy, spin–orbit coupling, a Hubbard U or long-range dispersion forces. VASP gives the energies, forces and stresses, and our own optimiser moves the atoms and the cell, with the stress corrected for the finite cutoff."}, "structure": {"cell": {"a": 12.093, "b": 8.66, "c": 8.382}, "sites": [["Ba", "8d", 0.1888, 0.0056, 0.144], ["Hg", "4c", 0.4907, 0.25, 0.9919], ["S", "4c", 0.1778, 0.25, 0.441], ["S", "4c", 0.3054, 0.25, 0.9114], ["S", "4c", 0.4736, 0.25, 0.4353], ["S", "8d", 0.0679, 0.5521, 0.8094]], "relaxed_in": "AM05", "starting_structure": "a measured one from the Crystallography Open Database", "before_relaxation": {"space_group": "Pnma", "cell": {"a": 12.19, "b": 8.677, "c": 8.371}, "sites": [["Ba", "8d", 0.1895, 0.0067, 0.1435], ["Hg", "4c", 0.491, 0.25, 0.9878], ["S", "4c", 0.177, 0.25, 0.4436], ["S", "4c", 0.3062, 0.25, 0.9091], ["S", "4c", 0.4736, 0.25, 0.4327], ["S", "8d", 0.0674, 0.5513, 0.8046]]}}, "values": {"volume_Å3_per_atom": 27.43, "density_g_per_cm3": 4.81, "band_gap_eV": 1.7, "least_direct_gap_eV": 1.7, "magnetic_order": "none"}, "measured": ["Measured at an unlisted temperature: a = 12.190 Å, b = 8.677 Å and c = 8.371 Å (Islam et al., Inorganic Chemistry, 2014; COD 4338118). The relaxed volume is 0.9% smaller. In the measured cell, the relaxed fractional coordinates put every atom within 0.05 Å of its measured place."], "notes_on_the_results": {"notes": ["Relaxed Ba₂HgS₅: space group Pnma, 32 atoms in the primitive cell, 27.43 Å³ per atom, 4.81 g/cm³", "Neighbours: Ba has 9 S at 3.15 to 3.44 Å. Hg has 4 S (1 at 2.33, 1 at 2.34 and 2 at 3.24 Å, the nearest two 177° apart) [HgS₄, with angles of 64, 91, 92 and 177°; 3 more S at 3.72 to 3.75 Å]. S1 has 1 Hg at 2.33 Å and 4 Ba (2 at 3.22 and 2 at 3.27 Å). S2 has 1 Hg at 2.34 Å and 4 Ba (2 at 3.15 and 2 at 3.21 Å). S3 has 2 S at 2.07 Å (111° apart) and 4 Ba (2 at 3.42 and 2 at 3.44 Å). S4 has 1 S at 2.07 Å, 3 Ba (1 at 3.15, 1 at 3.20 and 1 at 3.28 Å) and 1 Hg at 3.24 Å.", "Elemental S couldn't be calculated in AM05, so there is no formation energy.", "Magnetism: no moments survive from a start with parallel spins.", "Band gap (AM05): 1.70 eV, direct, at a point near k = (0, 0, 0.42). Here k is in the reciprocal axes of the conventional cell."]}, "run_times": {"this_calculation": ["The learned potential PET-MAD, first guess at the structure, which DFT may not use (32 atoms): 11 s on 4 vCPUs (AMD EPYC).", "VASP, AM05 single point, 2 runs (32 atoms): 2.9 min (8 k-points, spin-polarised, light settings) and 3.1 min (24 k-points) on 32 vCPUs (AMD EPYC).", "The learned potential PET-OMat, finite-difference Hessian to precondition DFT's relaxation (32 atoms): 12 s on 4 vCPUs (AMD EPYC).", "VASP, AM05 relaxation (32 atoms, 8 k-points, 3 steps): 5.4 min on 32 vCPUs (AMD EPYC).", "VASP, AM05 single point with band energies (32 atoms, 18 k-points, bands at 59 k-points): 9.8 min on 32 vCPUs (AMD EPYC).", "Together these used 11 vCPU-hours."]}}